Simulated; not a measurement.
{"formula": "BaTe4O9", "space_group": "C2/c", "property": "relaxed structure and ground state", "method": {"name": "r²SCAN+rVV10", "program": "dft", "spin_orbit_shift_from": {"band gap": "r²SCAN+rVV10+SOC", "formation energy": "r²SCAN+rVV10+SOC"}, "in_general": "The crystal is relaxed with density functional theory in a plane-wave PAW code, using r²SCAN+rVV10, with spin. That is r²SCAN, a meta-GGA functional, with the nonlocal rVV10 term for dispersion forces. DFT starts from a learned potential's guess (PET-MAD or PET-OMat) where that lies near the starting structure, and from the starting structure too where the guess goes far. A few collinear magnetic orders are tried wherever a moment survives, and the relaxation keeps the starting symmetry unless such an order lowers it. All this is at 0 K, for perfectly ordered crystals, without zero-point energy, spin–orbit coupling or a Hubbard U."}, "values": {"volume_Å3_per_atom": 16.54, "density_g_per_cm3": 5.68, "formation_energy_eV_per_atom": -1.51, "cohesive_energy_eV_per_atom": 4.22, "band_gap_eV": 3.46, "least_direct_gap_eV": 3.57, "formation_energy_with_spin_orbit_eV_per_atom": -1.494, "band_gap_with_spin_orbit_eV": 3.39, "magnetic_order": "none"}, "structure": {"cell": {"a": 19.352, "b": 4.494, "c": 23.175, "beta": 113.22}, "sites": [["Ba", "8f", 0.2092, 0.218, 0.1601], ["Te", "8f", 0.0361, 0.3229, 0.6514], ["Te", "8f", 0.0839, 0.3396, 0.5099], ["Te", "8f", 0.1099, 0.1738, 0.2807], ["Te", "8f", 0.1975, 0.0087, 0.449], ["O", "8f", 0.0073, 0.4904, 0.0565], ["O", "8f", 0.0569, 0.278, 0.1815], ["O", "8f", 0.0867, 0.2191, 0.7453], ["O", "8f", 0.1115, 0.254, 0.4344], ["O", "8f", 0.1252, 0.2622, 0.6417], ["O", "8f", 0.138, 0.3138, 0.0321], ["O", "8f", 0.1651, 0.0758, 0.8597], ["O", "8f", 0.202, 0.2355, 0.2762], ["O", "8f", 0.2384, 0.1754, 0.5522]], "relaxed_in": "r²SCAN+rVV10", "starting_structure": "a measured one from the Crystallography Open Database", "before_relaxation": {"space_group": "C2/c", "cell": {"a": 19.535, "b": 4.51, "c": 23.302, "beta": 112.96}, "sites": [["Ba", "8f", 0.2089, 0.2107, 0.1594], ["Te", "8f", 0.0375, 0.3275, 0.6524], ["Te", "8f", 0.0836, 0.3452, 0.5083], ["Te", "8f", 0.1106, 0.1676, 0.2807], ["Te", "8f", 0.1973, 0.0111, 0.4479], ["O", "8f", 0.006, 0.4947, 0.0564], ["O", "8f", 0.0568, 0.2752, 0.182], ["O", "8f", 0.0871, 0.2217, 0.7457], ["O", "8f", 0.112, 0.2554, 0.4341], ["O", "8f", 0.125, 0.2687, 0.6415], ["O", "8f", 0.1365, 0.3125, 0.0308], ["O", "8f", 0.1646, 0.0807, 0.8602], ["O", "8f", 0.2016, 0.2295, 0.2758], ["O", "8f", 0.2388, 0.1763, 0.5533]]}}, "measured": ["Measured at an unlisted temperature: a = 19.535 Å, b = 4.510 Å, c = 23.302 Å and β = 112.96° (Johnston and Harrison, Journal of the American Chemical Society, 2002; COD 4114761). The relaxed volume is 2.0% smaller. In the measured cell, the relaxed fractional coordinates put every atom within 0.05 Å of its measured place."], "notes_on_the_results": {"notes": ["Relaxed BaTe₄O₉: space group C2/c, 56 atoms in the primitive cell, 16.54 Å³ per atom, 5.68 g/cm³", "Neighbours: Ba has 9 O at 2.63 to 3.29 Å [1 more O at 3.70 Å]. Te1 and Te2 have 4 O at 1.83 to 2.28 Å. Te3 has 4 O at 1.85 to 2.17 Å. Te4 has 4 O (3 at 1.89 to 1.95 and 1 at 2.33 Å). O1 has 3 Te (1 at 1.95, 1 at 2.21 and 1 at 2.28 Å). O2 and O9 have 2 Te (1 at 1.89 to 1.91 and 1 at 2.17 to 2.33 Å) (101 to 122° apart) and 1 Ba at 3.19 to 3.29 Å. O3 and O4 have 2 Te at 1.91 to 2.06 Å (117 to 126° apart). O5 has 1 Te at 1.84 Å and 2 Ba at 2.63 and 2.78 Å. O6 has 1 Te at 1.83 Å and 1 Ba at 2.77 Å. O7 has 2 Te at 1.95 and 2.05 Å (133° apart) and 1 Ba at 2.80 Å. O8 has 1 Te at 1.85 Å and 3 Ba (1 at 2.75, 1 at 2.80 and 1 at 2.92 Å).", "Formation energy: −1.510 eV per atom, from bcc Ba (space group Im-3m), trigonal Te (space group P3_121) and O₂ molecules.", "Magnetism: no moments survive from a start with parallel spins.", "Band gap (r²SCAN+rVV10): 3.46 eV, indirect, from the zone-boundary point k = (0.5, 0.5, 0) to the zone-boundary point k = (1, 0, 0). The least direct gap is 3.57 eV, at the zone-boundary point k = (0.5, 0.5, 0). Here k is in the reciprocal axes of the conventional cell.", "Band gap in r²SCAN+rVV10, with spin–orbit coupling: 3.39 eV, against 3.46 eV without it. With it the least direct gap is 3.54 eV.", "In r²SCAN+rVV10 the coupling raises the formation energy by 0.016 eV per atom, to −1.494."]}, "run_times": {"this_calculation": ["The learned potential PET-MAD, first guess at the structure, which DFT may not use (56 atoms): 16 s on 4 vCPUs (AMD EPYC).", "r²SCAN+rVV10 single point, 3 runs (56 atoms): from 18 s (12 k-points, spin-polarised) to 25 s (60 k-points) on 16 vCPUs, summing to 63 s.", "r²SCAN+rVV10 relaxation (56 atoms, 12 k-points, 9 steps): 67 s on 16 vCPUs (Intel Xeon).", "r²SCAN+rVV10 single point with band energies, 2 runs (56 atoms, 12 k-points): 25 s (bands at 36 k-points) and 27 s (bands at 40 k-points) on 16 vCPUs (AMD EPYC).", "r²SCAN+rVV10+SOC single point with band energies (56 atoms, 12 k-points, bands at 11 k-points): 53 s on 16 vCPUs (AMD EPYC).", "Together these used 64 vCPU-minutes."]}}